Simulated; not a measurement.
{"formula": "CaGa2Br4", "space_group": "C2/m", "property": "effective masses", "method": {"name": "r²SCAN+rVV10 without spin–orbit coupling or phonons, as the bare bands' conductivity masses, averaged over each edge's carriers at 300 K", "program": "The DFT code and BoltzTraP2 26.3.1", "known_error": "In our tests against HSE06 with spin–orbit coupling, r²SCAN's mean masses were 8% off for the electrons of 12 semiconductors and 13% off for the holes of nine, which were mostly too light."}, "notes": ["A carrier's mass is the harmonic mean over directions.", "The distance to the next band is the least at one k-point, among the states within 0.1 eV of the edge.", "Coordinates of k are in the reciprocal axes of the conventional cell.", "The remaining notes are on the crystal's structure and ground state.", "The gap of a halide in r²SCAN+rVV10 is typically 25 to 35% too narrow, by our tests."], "caution": "The crystal's structure or ground state is in some doubt; see the notes after the results.", "values": {"electron_mass_mₑ": 0.62, "electron_masses_by_direction_mₑ": {"at 3° from a": 0.24, "along b": 1.9, "at 3° from the normal to the ab plane": 11}, "electron_density_of_states_mass_mₑ": 1.7, "effective_density_of_conduction_states_at_300_K_per_cm3": 5.6e+19, "conduction_bottom_at": "zone-boundary point k = (1, 0, 0)", "distance_to_the_next_conduction_band_eV": 0.76, "hole_mass_mₑ": 1.0, "hole_masses_by_direction_mₑ": {"at 15° from the normal to the bc plane": 0.64, "along b": 1.3, "at 15° from c": 1.6}, "hole_density_of_states_mass_mₑ": 0.98, "effective_density_of_valence_states_at_300_K_per_cm3": 2.4e+19, "valence_top_at": "zone-boundary point k = (1, 0, 0)", "distance_to_the_next_valence_band_eV": 0.76}, "structure": {"cell": {"a": 12.134, "b": 4.252, "c": 9.62, "beta": 123.83}, "sites": [["Ca", "2a", 0, 0, 0], ["Ga", "4i", 0.3506, 0, 0.3991], ["Br", "4i", 0.0912, 0, 0.3532], ["Br", "4i", 0.3094, 0, -0.1051]], "relaxed_in": "r²SCAN+rVV10", "starting_structure": "a calculated one from the Alexandria database"}, "ground_state": {"method": "r²SCAN+rVV10", "program": "dft", "energy_above_hull_meV_per_atom": 103, "magnetic_order": "none"}, "notes_on_the_results": {"notes": ["The remaining notes are on the crystal's structure and ground state.", "The crystal's relaxation moved far from the starting structure."]}, "run_times": {"this_property": ["r²SCAN+rVV10 single point with band energies (7 atoms, 48 k-points, bands at 85 k-points): 17 s on 4 vCPUs (Intel Xeon).", "r²SCAN+rVV10 single point with band energies, 4 runs (7 atoms, 48 k-points): from 6 s (bands at 281 k-points) to 10 s (bands at 256 k-points) on 16 vCPUs, summing to 32 s.", "BoltzTraP2, band interpolation and Boltzmann transport (7 atoms, 2 bands, 594 irreducible k-points): 5 s on 4 vCPUs (AMD EPYC).", "Together these used 10 vCPU-minutes."]}}